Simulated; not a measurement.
{"formula": "Rb3Pu(AsO4)2", "space_group": "C2/m", "property": "refractive index and optical absorption", "method": {"name": "r²SCAN by independent particles, moved to HSE06's gap, without excitons, local fields, phonons or spin–orbit coupling", "program": "dft", "known_error": "We have no test on magnets, and in our tests on 54 other crystals with direct gaps over 1.2 eV, it missed the refractive index measured below the gap by 3% on average."}, "notes": ["Spin–orbit coupling, which is left out, splits a partly filled f shell, and may change the gap and this spectrum markedly.", "The onsets share the error of HSE06's gap. We have no test on such magnets, and in our tests on four magnetic dioxides of actinides HSE06 missed the measured gap by 0.3 eV on average.", "The remaining notes are on the crystal's structure and ground state.", "A partly filled 5f shell has several states in r²SCAN, and a calculation can end in one that is up to 0.1 eV per atom above the lowest, with another gap and another ranking of the magnetic orders. An order of the 5f electrons can distort a crystal far more here than it really does: in our tests it strained a cubic one by 3.5%.", "r²SCAN puts the filled 5f levels of plutonium too high and the empty ones too low, so the real gap may be much wider than r²SCAN's, as it was by 1.5 to 2 eV in our tests of three dioxides.", "With spin–orbit coupling a gap in r²SCAN is usually too narrow, so it needn't be nearer the real one than the gap without.", "r²SCAN can choose the wrong magnetic order, or give one to a crystal that really has none."], "caution": "Some of these results are doubtful; see the notes after them.", "structure": {"cell": {"a": 10.158, "b": 5.977, "c": 8.339, "beta": 90.44}, "sites": [["Rb", "2a", 0, 0, 0], ["Rb", "4i", 0.31, 0, 0.2372], ["Pu", "2c", 0, 0, 0.5], ["As", "4i", 0.3462, 0, 0.722], ["O", "4i", 0.2207, 0, 0.5869], ["O", "4i", 0.2861, 0, 0.907], ["O", "8j", 0.0571, 0.2693, 0.306]], "relaxed_in": "r²SCAN", "starting_structure": "a calculated one from the Alexandria database"}, "values": {"refractive_index_at_long_wavelengths": 1.67, "electronic_permittivity": 2.77, "refractive_index_at_589_nm": 1.68, "refractive_index_at_589_nm_by_polarisation": {"nearly perpendicular to the ab plane": 1.68, "nearly perpendicular to the ac plane": 1.68, "at 4° from a": 1.7}, "birefringence_at_long_wavelengths": 0.022, "birefringence_at_589_nm": 0.026, "abbe_number": 50, "onset_of_direct_absorption_at_1_per_μm_eV": 4.56, "onset_above_band_gap_eV": 1.24, "onset_of_direct_absorption_at_10_per_μm_eV": 5.84, "direct_absorption_at_589_nm_per_μm": 0, "efficiency_of_an_ideal_solar_cell_0.5_μm_thick_by_direct_absorption_percent": 0.2}, "ground_state": {"method": "r²SCAN", "program": "dft", "energy_above_hull_meV_per_atom": 27, "magnetic_order": "antiferromagnetic", "kind_of_order_is_decided_in_this_method": false}, "notes_on_the_results": {"notes": ["Every transition is moved up by 2.06 eV, which makes the least direct gap 3.32 eV, as in HSE06. That is also its band gap.", "The transition across r²SCAN's least direct gap is forbidden or nearly so: its Kane energy 2|p|²/m is under 0.01 eV. No transition at that point up to 3.0 eV higher has a mean Kane energy of 1 eV.", "Direct absorption that is under 1 per μm, but can still matter in a thick piece, begins at the least direct gap of 3.32 eV.", "Some polarisation reaches 1 per μm at 3.91 eV, but from 4.02 to 4.19 eV none does, and only at 4.74 eV do they all. The first polarisation lies nearly perpendicular to the bc plane and the last at 38° from c, 84° apart. In between, the strongest absorption falls back to 0.39 per μm, at 4.10 eV.", "Up to 10 eV, the mean ε₂, smoothed by 0.1 eV, has peaks of 0.71 at 6.5 eV and 2.9 at 9.5 eV.", "The shift exceeds the gap that it corrects, so the strength of the absorption near the edge is uncertain. Where that absorption is strong, the index is uncertain too, even at long wavelengths. In a magnet one shift for all transitions is crude, and those within an ion's own shell, which colour many such crystals, are missing. With Pu, spin–orbit coupling could lower the edge by anything from almost nothing to about 1.2 eV, and no value from this spectrum is corrected for that. If p, d or f levels of Pu form a band edge, spin–orbit coupling mixes them, which can brighten a weak or forbidden transition, though not one that parity forbids, and can shrink the spread between polarisations. r²SCAN misplaces the f levels of Pu, so the transitions from or to them are unreliable.", "A weaker band lies below the main absorption, and the onset at 1 per μm may be either's.", "The remaining notes are on the crystal's structure and ground state.", "The crystal's relaxation began in space group P-3m1 with 14 atoms in the primitive cell, and didn't keep that symmetry.", "The ground state's moments on plutonium are the spins alone, without the orbital moments that spin–orbit coupling brings. The real moments on plutonium, and their order, may be quite different, or they may vanish.", "The magnetic order is undecided, since a start with parallel spins from this structure ends lower.", "Against the structure on which the magnetic orders were first compared, the lowest one's relaxation strains the crystal by up to 4.0% and shifts atoms by up to 0.68 Å.", "Relaxed from the crystal's structure, a start with parallel spins ends as low or lower, so the magnetic order is in doubt."]}, "run_times": {"this_property": ["HSE06 single point with band energies, 2 runs (28 atoms, 12 k-points, bands at 4 k-points, spin-polarised): 15 to 36 min each on 16 vCPUs (Intel Xeon).", "PBEsol+U single point, 2 runs (28 atoms, 6 k-points, spin-polarised): 30 to 55 s each on 4 vCPUs (Intel Xeon).", "PBEsol+U search for the lowest filling of the orbitals (28 atoms, 6 k-points, spin-polarised, light settings): 1.9 min on 4 vCPUs (Intel Xeon).", "r²SCAN single point with independent-particle optics, 2 runs (28 atoms, 84 k-points, spin-polarised): 4.4 min (1 k-point for the optics, 62 empty bands) and 2.5 h (124 empty bands, k·p interpolation between the k-points) on 16 vCPUs (Intel Xeon).", "Together these used 55 vCPU-hours."]}}